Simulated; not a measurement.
{"formula": "CdZrCl6", "space_group": "P-31m", "property": "effective masses", "method": {"name": "r²SCAN+rVV10 without spin–orbit coupling or phonons, as the bare bands' conductivity masses, averaged over each edge's carriers at 300 K", "program": "The DFT code and BoltzTraP2 26.3.1"}, "notes": ["A carrier's mass is the harmonic mean over directions.", "The distance to the next band is the least at one k-point, among the states within 0.1 eV of the edge.", "Coordinates of k are in the reciprocal axes of the conventional cell.", "The remaining notes are on the crystal's structure and ground state.", "The gap of a halide in r²SCAN+rVV10 is typically 25 to 35% too narrow, by our tests."], "caution": "Some of these results are doubtful; see the notes after them.", "structure": {"cell": {"a": 6.252, "c": 6.505}, "sites": [["Cd", "1a", 0, 0, 0], ["Zr", "1b", 0, 0, 0.5], ["Cl", "6k", 0.3166, 0, 0.2692]], "relaxed_in": "r²SCAN+rVV10", "starting_structure": "a calculated one from the Alexandria database"}, "values": {"electron_mass_mₑ": 6.0, "electron_masses_by_direction_mₑ": {"in the ab plane": 16, "along c": 2.7}, "electron_density_of_states_mass_mₑ": 9.4, "effective_density_of_conduction_states_at_300_K_per_cm3": 7.2e+20, "conduction_bottom_at": "near k = (0.67, −0.33, 0.01)", "distance_to_the_next_conduction_band_eV": 0.14, "hole_mass_mₑ": 3.0, "hole_masses_by_direction_mₑ": {"in the ab plane": 2.5, "along c": 5.3}, "hole_density_of_states_mass_mₑ": 4.8, "effective_density_of_valence_states_at_300_K_per_cm3": 2.6e+20, "valence_top_at": "near k = (0.67, −0.33, 0.01)", "distance_to_the_next_valence_band_eV": 0.0}, "ground_state": {"method": "r²SCAN+rVV10", "program": "dft", "energy_above_hull_meV_per_atom": 62, "magnetic_order": "none"}, "notes_on_the_results": {"notes": ["The remaining notes are on the crystal's structure and ground state.", "The crystal's relaxation began in space group C2/m with 8 atoms in the primitive cell, and ended within 0.03 Å of the higher symmetry of space group P-31m."], "on_the_method": {"known_error": "We have no test on bands as narrow as its electrons', whose masses depend strongly on the functional, and whose real carriers often hop as small polarons, while in our tests the holes' masses of nine semiconductors were 13% off HSE06's."}}, "run_times": {"this_property": ["r²SCAN+rVV10 single point with band energies, 3 runs (8 atoms, 45 k-points): from 11 s (bands at 1 k-point) to 25 s (bands at 72 k-points) on 4 vCPUs (Intel Xeon), summing to 50 s.", "r²SCAN+rVV10 single point with band energies, 4 runs (8 atoms, 45 k-points): from 10 s (bands at 320 k-points) to 17 s (bands at 282 k-points) on 16 vCPUs, summing to 58 s.", "BoltzTraP2, band interpolation and Boltzmann transport (8 atoms, 7 bands, 629 irreducible k-points): 25 s on 4 vCPUs (AMD EPYC).", "Together these used 20 vCPU-minutes."]}}